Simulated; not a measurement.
{"formula": "CeErS3", "space_group": "P2_1/m", "property": "surface energy and work function", "of": {"face": "(1 0 -1)", "termination": "S (out of CeS), with S at 0.33 Å, Er at 1.04 Å, Ce (out of CeS) at 1.45 Å and ErS2 at 2.08 Å beneath it as cut"}, "method": {"name": "r²SCAN on a slab", "program": "our DFT code", "known_error": "In our r²SCAN tests on four faces of Fe and Ni, work functions were 0.25 to 1.0 eV too low, and Fe's mean surface energy matched measurement; other magnets' are untested."}, "notes": ["The slab was started in the crystal's magnetic order, and no other was tried at the face.", "Its f electrons can settle in other orbitals than the crystal's, which isn't checked directly. In our tests that moved a metal's surface energy by about 0.1 J/m², and made an oxide's far too high.", "The surface stress is rough: in our test on one face of a metal, it went from 0.8 to 1.9 N/m with the mesh and the thickness.", "The moments are sizes, for each element's outermost atoms, however deep those lie. Each is within a sphere whose radius is about 0.4 of its atom's shortest bond, so a change in that bond at the face changes the value by that alone.", "The cut isn't flat, but goes round some atoms.", "The cut breaks 9.1 Er–S (2.65 to 2.89 Å) and 4.5 Ce–S (3.04 to 3.08 Å) bonds per nm², for the two new faces together.", "The slab is bare and stoichiometric. A learned potential (PET-OMat) chose its cut and starting positions, from which r²SCAN relaxed it, with its middle held. A reconstruction may have been missed, and no other thickness was tried.", "The remaining notes are on the crystal's structure and ground state.", "Er is calculated as trivalent, with its 4f electrons held in the core, so their moment and levels are left out. Its PAW file is pslibrary's, regenerated with an added f projector that was set by agreement with VASP.", "r²SCAN leaves the 4f electron of trivalent Ce at the Fermi level, which can make an insulator a metal. A partly filled 4f shell has several states in r²SCAN, and a calculation can end in one that is up to 0.1 eV per atom above the lowest.", "Beside the open 4f shell of trivalent Ce, Eu or Yb, the gap in r²SCAN usually opens at the 4f levels, and was 4 to 8 times too narrow in our tests on five oxides.", "r²SCAN can choose the wrong magnetic order, or give one to a crystal that really has none."], "caution": "The crystal's structure or ground state is in some doubt; see the notes after the results.", "values": {"surface_energy_J_per_m2": 0.88, "work_function_eV": 4.48, "tensile_surface_stress_averaged_over_directions_N_per_m": 0.4, "outer_atoms_move_out_from_slab_middle_A": {"S": 0.02}, "moment_within_spheres_of_topmost_atoms_μB": {"Ce": 0.84}, "their_moment_within_spheres_in_the_crystal_μB": {"Ce": 0.98}}, "structure": {"cell": {"a": 11.022, "b": 3.965, "c": 21.53, "beta": 101.28}, "sites": [["Ce", "2e", 0.0901, 0.25, 0.3636], ["Ce", "2e", 0.2001, 0.25, 0.0374], ["Ce", "2e", 0.3084, 0.25, 0.2334], ["Ce", "2e", 0.6972, 0.25, 0.2666], ["Er", "2e", 0.0303, 0.25, 0.8509], ["Er", "2e", 0.1798, 0.25, 0.546], ["Er", "2e", 0.4464, 0.25, 0.9167], ["Er", "2e", 0.5225, 0.25, 0.5875], ["S", "2e", 0.037, 0.25, 0.2295], ["S", "2e", 0.1253, 0.25, 0.6631], ["S", "2e", 0.2545, 0.25, 0.8237], ["S", "2e", 0.3641, 0.25, 0.4646], ["S", "2e", 0.4538, 0.25, 0.1346], ["S", "2e", 0.494, 0.25, 0.7201], ["S", "2e", 0.6436, 0.25, 0.0137], ["S", "2e", 0.6578, 0.25, 0.4016], ["S", "2e", 0.7482, 0.25, 0.6732], ["S", "2e", 0.795, 0.25, 0.8647], ["S", "2e", 0.9142, 0.25, 0.5367], ["S", "2e", 0.9421, 0.25, 0.0564]], "relaxed_in": "r²SCAN", "starting_structure": "a calculated one from the Materials Project", "slab": {"atoms": 80, "thickness_A": 10.5, "surface_cell": {"a": 7.93, "b": 22.18, "gamma": 90.1}}}, "ground_state": {"method": "r²SCAN", "program": "our DFT code", "energy_above_hull_meV_per_atom": 2, "magnetic_order_without_the_4f_moments_of_Er": "ferromagnetic", "kind_of_order_is_decided_in_this_method": false}, "notes_on_the_results": {"notes": ["The remaining notes are on the crystal's structure and ground state.", "The magnetic order is undecided, since the lowest states are too close to rank with confidence.", "A distortion to a lower symmetry shifts atoms by up to 0.03 Å, which is averaged out in the structure that is given."]}, "run_times": {"this_property": ["The learned potential PET-OMat, first guess at the structure, which DFT may not use (80 atoms): 12 s on 4 vCPUs (Intel Xeon).", "The learned potential PET-OMat, screening and relaxations of candidate slabs, 4 runs: from 88 s (at most 96 atoms, 1 face) to 8.2 min (at most 170 atoms, 7 faces) on 16 vCPUs (AMD EPYC), summing to 15 min.", "Our DFT code, r²SCAN relaxation in a fixed cell, 2 runs (80 atoms, 20 k-points, spin-polarised, cell with vacuum): 13 min (5 steps) and 15 min (4 steps) on 32 vCPUs (Intel Xeon).", "Our DFT code, r²SCAN relaxation in a fixed cell, 2 runs (80 atoms, 10 k-points, spin-polarised, cell with vacuum, 5 steps): 4.2 to 16 min each on 16 vCPUs.", "Our DFT code, r²SCAN single point, 3 runs (80 atoms, spin-polarised): from 11 min (147 k-points) to 14 min (140 k-points) on 32 vCPUs (Intel Xeon), summing to 37 min.", "Our DFT code, r²SCAN single point, 4 runs (80 atoms, spin-polarised): from 3.5 min (21 k-points, cell with vacuum) to 20 min (35 k-points, cell with vacuum) on 16 vCPUs, summing to 54 min.", "Our DFT code, r²SCAN single point with band energies (80 atoms, 35 k-points, bands at 17 k-points, spin-polarised, cell with vacuum): 15 min on 32 vCPUs (Intel Xeon).", "Together these used 67 vCPU-hours.", "These runs were for 4 cuts of its faces together."]}}